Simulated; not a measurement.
{"formula": "MgHfN2", "space_group": "I4_1/amd", "property": "lattice thermal conductivity", "of": {"temperature_K": 300}, "method": {"name": "the phonons' Boltzmann equation with three-phonon, four-phonon and isotope scattering, and wave-like tunnelling between branches, on forces from r²SCAN", "program": "The DFT code, phono3py 4.13 and FourPhonon 1.3, with our own scripts for the force constants", "known_error": "In our test of r²SCAN near 300 K on 44 crystals that are bonded in three dimensions, it lay typically 13% above single crystals' measured values and 50% above polycrystals', and one in ten was off by a factor of 2."}, "notes": ["The crystal is taken as perfectly ordered, and any mixing of its elements on one kind of site, as in a solid solution, would usually lower the conductivity, and greatly if their masses differ widely.", "The conductivity is a mean over directions, for the perfect lattice as it is at 0 K, whether or not that survives to this temperature.", "The force constants were fitted to the forces in 90 randomly displaced supercells, with Born charges found by perturbation theory with r²SCAN.", "The strongest bonds set the cubic forces' share, which says little of a loosely held atom.", "The carriers' medians are weighted by the heat that each mode carries, and that of the free path needn't be the product of the other two. These medians follow whichever modes still carry the heat, so more scattering can raise them.", "Branches are counted from the lowest at each wavevector.", "The phonons' mesh has 1,210 wavevectors, and a listed mode's share of the heat is that of all its equivalent wavevectors together. The modes nearest Γ also stand for the longer waves that the mesh misses, so their shares, and those of the lowest frequencies, depend on the mesh.", "Tunnelling between branches is in the conductivity, and is left out of the shares of the heat and of the medians.", "The grains' walls are taken to scatter every phonon. The values by axis within one grain have the bulk crystal's tunnelling.", "Wavevectors q are in the reciprocal axes of the conventional cell.", "The values leave out spin–orbit coupling.", "The remaining notes are on the crystal's structure and ground state.", "The gap in r²SCAN is typically 20 to 30% too narrow, by our tests."], "structure": {"origin_choice": 2, "cell": {"a": 4.418, "c": 9.142}, "sites": [["Mg", "4a", 0, 0.75, 0.125], ["Hf", "4b", 0, 0.25, 0.375], ["N", "8e", 0, 0.25, 0.1353]], "relaxed_in": "r²SCAN", "starting_structure": "a calculated one from the Open Quantum Materials Database"}, "values": {"conductivity_W_per_m_K": 15, "conductivity_by_axis_W_per_m_K": {"a": 16, "b": 16, "c": 14}, "isotopically_pure_conductivity_W_per_m_K": 16, "conductivity_in_100_nm_grains_W_per_m_K": 6.1, "conductivity_by_axis_within_one_100_nm_grain_W_per_m_K": {"a": 6.4, "b": 6.4, "c": 5.4}, "frequency_below_which_heat_is_carried_in_100_nm_grains_cm-1": {"50%": 107, "90%": 414}, "percent_of_heat_by_the_lowest_three_branches_in_100_nm_grains": 57, "lattice_thermal_diffusivity_mm2_per_s": 5.5, "isochoric_heat_capacity_MJ_per_m3_K": 2.82, "heat_carriers": {"median_free_path_nm": 240, "median_speed_km_per_s": 4.1, "median_lifetime_ps": 59, "percent_of_heat_capacity_that_carries_half_the_heat": 0.16}, "frequency_below_which_heat_is_carried_cm-1": {"50%": 56, "90%": 274}, "percent_of_heat_by_frequency_cm-1": {"0 to 50": 49, "50 to 100": 29, "100 to 150": 7, "150 to 200": 4, "200 to 250": 1, "250 to 300": 2, "300 to 350": 3, "350 to 400": 1, "over 400": 4}, "percent_of_heat_by_branch": {"1": 28, "2": 36, "3": 18, "4": 1, "5": 4, "6": 1, "7 to 24": 11}, "modes_that_carry_the_most_heat": [{"branch": 1, "at": "q = (1/11, 0, 0)", "equivalent_wavevectors": 4, "frequency_cm-1": 31, "speed_km_per_s": 4.3, "lifetime_ps": 440, "percent_of_heat": 14.8}, {"branch": 2, "at": "q = (1/11, 0, 0)", "equivalent_wavevectors": 4, "frequency_cm-1": 31, "speed_km_per_s": 4.2, "lifetime_ps": 260, "percent_of_heat": 8.6}, {"branch": 1, "at": "q = (0, 0, 1/5)", "equivalent_wavevectors": 2, "frequency_cm-1": 32, "speed_km_per_s": 4.1, "lifetime_ps": 360, "percent_of_heat": 6.0}, {"branch": 2, "at": "q = (0, 0, 1/5)", "equivalent_wavevectors": 2, "frequency_cm-1": 32, "speed_km_per_s": 4.1, "lifetime_ps": 360, "percent_of_heat": 6.0}, {"branch": 2, "at": "q = (1/11, 0, 1/5)", "equivalent_wavevectors": 8, "frequency_cm-1": 44, "speed_km_per_s": 3.9, "lifetime_ps": 120, "percent_of_heat": 5.8}, {"branch": 2, "at": "q = (1/11, 1/11, 0)", "equivalent_wavevectors": 4, "frequency_cm-1": 43, "speed_km_per_s": 4.1, "lifetime_ps": 150, "percent_of_heat": 4.0}, {"branch": 3, "at": "q = (1/11, 0, 1/5)", "equivalent_wavevectors": 8, "frequency_cm-1": 67, "speed_km_per_s": 6.2, "lifetime_ps": 31, "percent_of_heat": 3.9}, {"branch": 3, "at": "q = (1/11, 1/11, 0)", "equivalent_wavevectors": 4, "frequency_cm-1": 70, "speed_km_per_s": 6.7, "lifetime_ps": 41, "percent_of_heat": 2.9}], "heat_capacity_weighted_anharmonic_linewidth_percent_of_frequency": 1.6, "cubic_forces_at_classical_thermal_displacements_percent_of_harmonic": 11, "four_phonon_percent_of_heat_carrying_phonons_scattering": 11, "tunnelling_percent_of_conductivity": 2}, "ground_state": {"method": "r²SCAN", "program": "dft", "energy_above_hull_meV_per_atom": 0, "magnetic_order": "none"}, "notes_on_the_results": {"notes": ["The conductivity would be 13% higher without four-phonon scattering, and unchanged in the relaxation-time approximation.", "Our own correction for the longest sound waves, which phono3py's mesh samples poorly, gives 22% of the conductivity.", "Tunnelling isn't calculated again for the mean values without four-phonon scattering, with one isotope of each element and in grains, but is held at 0.31 W/(m K).", "By the fitted force constants, the lowest optical mode at Γ is 134 cm⁻¹, moving the atoms mostly perpendicular to c, with 99% of its kinetic energy on Hf; and the lowest mode of the waves that double the cell, at the zone-boundary point q = (0, 0, 1), is 88 cm⁻¹, moving the atoms mostly perpendicular to c, with 98% of its kinetic energy on Hf.", "A separate calculation of its harmonic spectrum, by frozen waves, found no imaginary mode at its own wavevectors."]}, "run_times": {"this_property": ["Drawing of randomly displaced supercells: 1 s on 4 vCPUs (AMD EPYC).", "r²SCAN single point, 76 runs: from 10 s (24 atoms, 18 k-points) to 30 s (40 atoms, 12 k-points) on 4 vCPUs (AMD EPYC), summing to 27 min.", "r²SCAN single point, 18 runs: from 10 s (40 atoms, 16 k-points) to 35 s (40 atoms, 60 k-points) on 16 vCPUs (AMD EPYC), summing to 4.5 min.", "r²SCAN DFPT permittivity and Born charges with their ground state (8 atoms, 245 k-points, further k-points of its own for the field's response): 18 s on 16 vCPUs (Intel Xeon).", "phono3py and FourPhonon, phonon Boltzmann transport with three-phonon scattering and randomly sampled four-phonon processes, after a fit of force constants to given forces (8 atoms, 1,210 three-phonon q-points): 2.5 min on 16 vCPUs (AMD EPYC).", "Together these used 3.8 vCPU-hours."]}}